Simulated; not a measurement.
{"formula": "Sc5Al2", "space_group": "R-3m", "property": "plasma frequency and Fermi velocity", "method": {"name": "r²SCAN", "program": "The DFT code and BoltzTraP2 26.3.1", "known_error": "In our tests on 28 metals, its plasma frequencies missed the measured ones by 13% in the median and were mostly too high, most of all in the magnets Fe and FeSn, at 1.7 and 2.6 times the measured."}, "notes": ["BoltzTraP2 interpolated the bands from 396 irreducible k-points. The sums over the Fermi surface are at 300 K, without spin–orbit coupling. The plasma frequency is Drude's, unscreened. All electrons are taken to have one mean free path λ, which isn't calculated. Correlations that make electrons heavier are left out."], "structure": {"cell": {"a": 4.905, "c": 21.677}, "sites": [["Sc", "3a", 0, 0, 0], ["Sc", "6c", 0, 0, 0.1512], ["Sc", "6c", 0, 0, 0.4215], ["Al", "6c", 0, 0, 0.2825]], "relaxed_in": "r²SCAN", "starting_structure": "a calculated one from the Alexandria database"}, "values": {"plasma_frequency_eV": 2.06, "rms_fermi_velocity_1e5_m_per_s": 2.02, "resistivity_times_mean_free_path_1e-16_ohm_m2": 25.1, "lowest_plasma_frequency_eV": 1.71, "highest_plasma_frequency_eV": 2.22, "resistivity_times_mean_free_path_along_best_axis_1e-16_ohm_m2": 21.5, "resistivity_times_mean_free_path_along_worst_axis_1e-16_ohm_m2": 37.6}, "ground_state": {"method": "r²SCAN", "program": "dft", "energy_above_hull_meV_per_atom": 62, "magnetic_order": "none"}, "notes_on_the_results": {"notes": ["The plasma frequency is 2.22 eV in the ab plane and 1.71 along c, with a root mean square of 2.06. On their own k-mesh, these sums have 0.86 states per eV and atom at the Fermi level.", "The resistivity times λ is 21.5 × 10⁻¹⁶ Ω m² in the ab plane and 37.6 along c, with a harmonic mean of 25.1."]}, "run_times": {"this_property": ["r²SCAN single point with band energies, 2 runs (7 atoms, 320 k-points): 9 s (bands at 58 k-points) and 14 s (bands at 144 k-points) on 4 vCPUs (AMD EPYC).", "r²SCAN single point with band energies, 3 runs (7 atoms, 320 k-points): from 9 s to 20 s (both of those: bands at 320 k-points) on 16 vCPUs (AMD EPYC), summing to 38 s.", "BoltzTraP2, band interpolation and Boltzmann transport, 3 runs (7 atoms, 5 bands): from 4 s (58 irreducible k-points) to 4 s (396 irreducible k-points) on 4 vCPUs (AMD EPYC), summing to 12 s.", "Together these used 12 vCPU-minutes."]}}